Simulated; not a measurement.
{"formula": "Cu2Si", "space_group": "Cmcm", "property": "electric field gradients and quadrupole couplings", "method": {"name": "r²SCAN", "program": "dft", "known_error": "In our tests on 74 crystals, 83 quadrupole couplings of various elements lay typically 10% from the measured ones, and within 25% four times in five, though small ones can be far off."}, "notes": ["The gradients are for atoms at rest. Vzz is the tensor's principal value of largest size. A coupling is the size of eQVzz/h, for the isotope's tabulated quadrupole moment Q (Stone, IAEA, INDC(NDS)-0833, 2021)."], "caution": "Some of these results are doubtful; see the notes after them.", "values": {"sites": {"Cu": {"Vzz_1e21_V_per_m2": 1.43, "asymmetry": 0.86, "Vzz_axis": "along c", "isotope": "63Cu", "quadrupole_coupling_size_MHz": 7.61, "highest_NQR_line_MHz": 4.24}, "Si": {"Vzz_1e21_V_per_m2": 3.09, "asymmetry": 0.42}}}, "structure": {"cell": {"a": 7.495, "b": 4.34, "c": 4.389}, "sites": [["Cu", "8g", 0.1659, 0.1825, 0.25], ["Si", "4c", 0, 0.68, 0.25]], "relaxed_in": "r²SCAN", "starting_structure": "a calculated one from the Alexandria database"}, "ground_state": {"method": "r²SCAN", "program": "dft", "energy_above_hull_meV_per_atom": 89, "magnetic_order": "none"}, "notes_on_the_results": {"notes": ["By Löwdin's projections, Cu's d orbitals hold 9.72 electrons, and dxy + dx²−y² − (dxz + dyz)/2 − dz² is −0.01, with z along the axis of Vzz. These counts move charge from anions to cations, so they compare only between sites with like neighbours, and to about 0.03 electron. A positive imbalance makes Vzz more positive, but uneven p orbitals, which aren't counted, often outweigh it.", "At Si, a coarser mesh of k-points may change the gradient by up to a quarter, or by 0.04 × 10²¹ V/m² where it is small.", "Where the asymmetry is near 1, Vzz's sign and axis say little."]}, "run_times": {"this_property": ["r²SCAN single point with electric field gradients (6 atoms, 5,488 k-points): 21 s on 16 vCPUs (Intel Xeon).", "r²SCAN single point with electric field gradients (6 atoms, 2,640 k-points): 53 s on 4 vCPUs (Intel Xeon).", "r²SCAN single point (6 atoms, 1,400 k-points): 43 s on 4 vCPUs (Intel Xeon).", "Together these used 12 vCPU-minutes."]}}